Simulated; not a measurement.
{"formula": "C16H8Ag2F6N2O4", "space_group": "C2/c", "property": "band gap under pressure", "method": {"name": "r²SCAN+rVV10, from cells of slightly less and more volume with the shape and atoms relaxed, at 0 K", "program": "dft", "known_error": "In our tests of r²SCAN on nine mostly stiff crystals without moments, the gap's dE/d ln V was on average 1.0 eV from the measured one and its dE/dP 7 meV per GPa, though a soft crystal's error per GPa can be many times that."}, "notes": ["Its molecules, chains or layers are only weakly bound to one another, so the modulus, and any slope per GPa, is rough.", "The remaining notes are on the crystal's structure and ground state.", "r²SCAN+rVV10 puts Cu's and Ag's filled d levels too high, so such a compound's gap is typically 0.6 to 1.1 eV too narrow, and can close."], "values": {"gap_slope_with_pressure_meV_per_GPa": -136, "gap_slope_with_log_volume_eV": 2.29, "least_direct_gap_slope_with_log_volume_eV": 2.29, "hydrostatic_bulk_modulus_GPa": 16.9}, "structure": {"cell": {"a": 23.949, "b": 5.821, "c": 15.426, "beta": 130.68}, "sites": [["Ag", "8f", 0.1755, 0.2029, 0.1814], ["C", "8f", 0.0102, 0.3072, 0.0587], ["C", "8f", 0.0175, 0.1085, 0.1183], ["C", "8f", 0.0424, 0.0231, 0.3994], ["C", "8f", 0.0604, 0.4192, 0.5186], ["C", "8f", 0.1121, 0.1316, 0.4765], ["C", "8f", 0.1209, 0.3257, 0.5342], ["C", "8f", 0.151, 0.4096, 0.845], ["C", "8f", 0.1967, 0.2976, 0.8174], ["O", "8f", 0.1914, 0.0861, 0.8074], ["O", "8f", 0.2341, 0.4351, 0.8105], ["N", "8f", 0.0688, 0.3897, 0.0751], ["H", "8f", 0.0371, 0.1298, 0.8546], ["H", "8f", 0.0714, 0.0293, 0.1782], ["H", "8f", 0.1585, 0.0628, 0.488], ["H", "8f", 0.1738, 0.4119, 0.592], ["F", "8f", 0.0785, 0.3612, 0.7628], ["F", "8f", 0.1577, 0.3625, 0.3549], ["F", "8f", 0.1718, 0.3251, 0.9436]], "relaxed_in": "r²SCAN+rVV10", "starting_structure": "a measured one from the Crystallography Open Database"}, "ground_state": {"method": "r²SCAN+rVV10", "program": "dft", "energy_above_hull_meV_per_atom": 271, "band_gap_eV": 1.43, "magnetic_order": "none"}, "notes_on_the_results": {"notes": ["With 2% less and more volume (steps of 0.02 in ln V), and the shape and atoms relaxed, the pressure changes by +0.37 and −0.31 GPa, which is a bulk modulus of 16.9 GPa. Each 1% of volume changes a by 0.16%, b by 0.31% and c by 0.59%, and the angles too.", "The r²SCAN+rVV10 gap changes by −49 meV when squeezed and by +43 meV when stretched, so dE/d ln V is 2.29 eV and dE/dP is −135.7 meV per GPa.", "The gap stays direct, so the least direct gap has nearly the same slope.", "The remaining notes are on the crystal's structure and ground state.", "Its volume ends 5% smaller than in the measured structure from which it began. The calculation leaves out thermal and zero-point expansion."]}, "run_times": {"this_property": ["r²SCAN+rVV10 relaxation in a fixed cell, 9 runs (76 atoms, 54 k-points): from 45 s (1 step) to 6.0 min (9 steps) on 16 vCPUs (Intel Xeon), summing to 19 min.", "r²SCAN+rVV10 single point with band energies, 3 runs (76 atoms, 12 k-points, bands at 14 k-points): 16 to 23 s each on 16 vCPUs (Intel Xeon), summing to 57 s.", "Together these used 5.3 vCPU-hours."]}}